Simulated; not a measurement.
{"formula": "TlIn(CO3)2", "space_group": "C2/c", "property": "refractive index and optical absorption", "method": {"name": "r²SCAN by independent particles, moved to HSE06's gap, without excitons, local fields, phonons or spin–orbit coupling", "program": "dft", "known_error": "In our tests on 54 crystals with direct gaps over 1.2 eV, it missed the refractive index measured below the gap by 3% on average, while Abbe numbers were about a quarter too high, and absorption near the edge was often only half the measured."}, "notes": ["Local fields, which are strong in a molecule or a molecular ion, would lower the index most along its bonds, and can halve the birefringence, though they hardly changed a carbonate's. If p, d or f levels of Tl form a band edge, spin–orbit coupling mixes them, which can brighten a weak or forbidden transition, though not one that parity forbids, and can shrink the spread between polarisations.", "Coordinates of k are in the reciprocal axes of the conventional cell.", "The remaining notes are on the crystal's structure and ground state.", "The gap in r²SCAN is typically 20 to 30% too narrow, by our tests."], "values": {"refractive_index_at_long_wavelengths": 1.81, "electronic_permittivity": 3.27, "refractive_index_at_589_nm": 1.84, "refractive_index_at_589_nm_by_polarisation": {"at 22° from c": 1.74, "along b": 1.87, "at 41° from a": 1.91}, "birefringence_at_long_wavelengths": 0.155, "birefringence_at_589_nm": 0.166, "abbe_number": 37, "onset_of_direct_absorption_at_1_per_μm_eV": 5.56, "onset_above_band_gap_eV": 0.19, "onset_of_direct_absorption_at_10_per_μm_eV": 5.68, "direct_absorption_at_589_nm_per_μm": 0, "efficiency_of_an_ideal_solar_cell_0.5_μm_thick_by_direct_absorption_percent": 0.0}, "structure": {"cell": {"a": 8.635, "b": 9.589, "c": 6.856, "beta": 109.82}, "sites": [["Tl", "4e", 0, 0.1001, 0.25], ["In", "4e", 0, 0.6531, 0.25], ["C", "8f", 0.211, 0.3873, 0.2211], ["O", "8f", 0.0887, 0.332, 0.079], ["O", "8f", 0.1525, 0.1777, 0.6985], ["O", "8f", 0.1998, 0.491, 0.7945]], "relaxed_in": "r²SCAN", "starting_structure": "a guess, made by putting other elements into another crystal's structure, and relaxing or resizing it with learned potentials"}, "ground_state": {"method": "r²SCAN", "program": "dft", "energy_above_hull_meV_per_atom": 0, "magnetic_order": "none"}, "notes_on_the_results": {"notes": ["Every transition is moved up by 0.79 eV, which makes the least direct gap 5.39 eV, as in HSE06. That is also its band gap, to within 0.02 eV.", "The transition across r²SCAN's least direct gap, at a point near k = (0.13, 0, −0.27), is weak: its Kane energy 2|p|²/m is 0.06 eV, as a mean over polarisations. The first transition at that point whose mean Kane energy is 1 eV or more lies 1.44 eV higher.", "Some polarisation reaches 1 per μm at 5.42 eV, and at 5.61 eV all of them do, a spread of 0.19 eV. The first polarisation lies along b and the last at 5° from a, 90° apart. In between, the strongest absorption falls back to 1.1 per μm, at 5.52 eV.", "Up to 12 eV, the mean ε₂, smoothed by 0.1 eV, has peaks of 2.6 at 6.4 eV and 5.1 at 8.5 eV.", "The onsets share the error of HSE06's gap. In our tests on crystals other than halides to which it gave 4 to 6 eV, HSE06 missed 14 measured band gaps by 0.4 eV on average, nearly always too narrow, and 28 edges of absorption by as much, either way."]}, "run_times": {"this_property": ["HSE06 single point with band energies (20 atoms, 18 k-points, bands at 8 k-points): 26 s on 16 vCPUs (Intel Xeon).", "r²SCAN single point with independent-particle optics (20 atoms, 75 k-points, 129 bands, k·p interpolation between the k-points): 78 s on 4 vCPUs (Intel Xeon).", "r²SCAN single point with independent-particle optics (20 atoms, 75 k-points, 1 k-point for the optics, 38 empty bands): 31 s on 4 vCPUs (Intel Xeon).", "Together these used 14 vCPU-minutes."]}}